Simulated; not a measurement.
{"formula": "C4H12N2NiO6S2", "space_group": "P2_1/c", "property": "effective masses", "method": {"name": "r²SCAN+rVV10 without spin–orbit coupling or phonons, as the bare bands' conductivity masses, averaged over each edge's carriers at 300 K", "program": "The DFT code and BoltzTraP2 26.3.1", "known_error": "We have no test on magnets or on bands as narrow as its electrons' and holes', whose masses depend strongly on the functional, and whose real carriers often hop as small polarons."}, "notes": ["A carrier's mass is the harmonic mean over directions.", "The distance to the next band is the least at one k-point, among the states within 0.1 eV of the edge.", "A density-of-states mass is that of one band with both spins which would hold as many carriers.", "The moments are held in their order, which a real crystal may have lost at 300 K. Another order, even of nearly the same energy, can halve or double a heavy mass.", "Values are capped at 50 mₑ. A heavier mass is only rough, and the interpolation's noise can make it far too light.", "Coordinates of k are in the reciprocal axes of the conventional cell.", "The remaining notes are on the crystal's structure and ground state.", "Without a U, the gap in r²SCAN+rVV10 of a compound with moments on an open d shell can be several times too narrow.", "r²SCAN+rVV10 can choose the wrong magnetic order, or give one to a crystal that really has none."], "caution": "Some of these results are doubtful; see the notes after them.", "structure": {"cell": {"a": 5.024, "b": 8.094, "c": 11.946, "beta": 106.5}, "sites": [["N", "4e", 0.0741, 0.2492, 0.9961], ["H", "4e", 0.0056, 0.263, 0.2752], ["H", "4e", 0.1107, 0.7019, 0.0511], ["H", "4e", 0.1153, 0.1997, 0.5772], ["H", "4e", 0.2798, 0.0555, 0.4361], ["H", "4e", 0.3261, 0.1816, 0.2669], ["H", "4e", 0.4883, 0.2281, 0.4964], ["Ni", "2a", 0, 0, 0], ["C", "4e", 0.228, 0.2418, 0.8188], ["C", "4e", 0.2845, 0.1903, 0.4415], ["O", "4e", 0.24, 0.5646, 0.3893], ["O", "4e", 0.2578, 0.5096, 0.1899], ["O", "4e", 0.3401, 0.546, 0.6467], ["S", "4e", 0.354, 0.0394, 0.8122]], "relaxed_in": "r²SCAN+rVV10", "starting_structure": "a measured one from the Crystallography Open Database"}, "values": {"electron_mass_mₑ": 31, "electron_masses_by_direction_mₑ": {"along a": 11, "normal to the ab plane": "over 50", "along b": "over 50"}, "electron_density_of_states_mass_mₑ": 13, "effective_density_of_conduction_states_at_300_K_per_cm3": 1.1e+21, "conduction_bottom_at": "zone-boundary point k = (0.5, 0, 0)", "distance_to_the_next_conduction_band_of_its_spin_eV": 0.0, "distance_to_the_conduction_bottom_of_the_other_spin_eV": 2.43, "hole_mass_mₑ": 7.0, "hole_masses_by_direction_mₑ": {"at 22° from a": 4.8, "along b": 6.2, "at 14° from [101]": 17}, "hole_density_of_states_mass_mₑ": 3.9, "effective_density_of_valence_states_at_300_K_per_cm3": 1.9e+20, "valence_top_at": "zone-boundary point k = (0.5, 0, 0)", "distance_to_the_next_valence_band_of_its_spin_eV": 0.0, "distance_to_the_valence_top_of_the_other_spin_eV": 0.48}, "ground_state": {"method": "r²SCAN+rVV10", "program": "dft", "energy_above_hull_meV_per_atom": 166, "magnetic_order": "ferromagnetic", "kind_of_order_is_decided_in_this_method": false}, "notes_on_the_results": {"notes": ["Electrons, whose edge lies at the zone-boundary point k = (0.5, 0, 0): 10.6 mₑ along a, 450 normal to the ab plane and 1400 along b, with a harmonic mean of 30.8. Their density-of-states mass, that of one band with both spins which would hold as many carriers as all their valleys do, is 12.7 mₑ. At the edge's own wavevector, the next band of its spin lies 0.01 eV higher. Among the states within 0.1 eV of the edge, that vertical distance falls to zero. The other spin's edge lies about 2.43 eV higher.", "The gap of these bands, 2.73 eV, is well under HSE06's, 5.13, but HSE06 can overstate the gaps of such compounds, so either may be the nearer.", "The remaining notes are on the crystal's structure and ground state.", "The magnetic order is undecided, since the lowest states are too close to rank with confidence."]}, "run_times": {"this_property": ["r²SCAN+rVV10 single point with band energies, 5 runs (54 atoms, 96 k-points, spin-polarised): from 34 s (bands at 26 k-points) to 1.8 min (bands at 320 k-points) on 16 vCPUs (AMD EPYC), summing to 6.0 min.", "BoltzTraP2, band interpolation and Boltzmann transport (54 atoms, 6 bands, 195 irreducible k-points): 4 s on 4 vCPUs (AMD EPYC).", "Together these used 96 vCPU-minutes."]}}